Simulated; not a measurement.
{"formula": "Y2AuZn4Al3", "space_group": "P-4m2", "property": "plasma frequency and Fermi velocity", "method": {"name": "r²SCAN", "program": "The DFT code and BoltzTraP2 26.3.1", "known_error": "In our tests on 28 metals, its plasma frequencies missed the measured ones by 13% in the median and were mostly too high, most of all in the magnets Fe and FeSn, at 1.7 and 2.6 times the measured."}, "notes": ["BoltzTraP2 interpolated the bands from 702 irreducible k-points. The sums over the Fermi surface are at 300 K, without spin–orbit coupling. The plasma frequency is Drude's, unscreened. All electrons are taken to have one mean free path λ, which isn't calculated. Correlations that make electrons heavier are left out."], "values": {"plasma_frequency_eV": 5.16, "rms_fermi_velocity_1e5_m_per_s": 7.25, "resistivity_times_mean_free_path_1e-16_ohm_m2": 14.2, "lowest_plasma_frequency_eV": 4.94, "highest_plasma_frequency_eV": 5.27, "resistivity_times_mean_free_path_along_best_axis_1e-16_ohm_m2": 13.6, "resistivity_times_mean_free_path_along_worst_axis_1e-16_ohm_m2": 15.7}, "structure": {"cell": {"a": 4.144, "c": 10.747}, "sites": [["Y", "2g", 0, 0.5, 0.2535], ["Au", "1a", 0, 0, 0], ["Zn", "1c", 0.5, 0.5, 0.5], ["Zn", "1d", 0, 0, 0.5], ["Zn", "2g", 0, 0.5, 0.8576], ["Al", "1b", 0.5, 0.5, 0], ["Al", "2g", 0, 0.5, 0.6338]], "relaxed_in": "r²SCAN", "starting_structure": "a calculated one from the Alexandria database"}, "ground_state": {"method": "r²SCAN", "program": "dft", "energy_above_hull_meV_per_atom": 78, "magnetic_order": "none"}, "notes_on_the_results": {"notes": ["The plasma frequency is 5.27 eV in the ab plane and 4.94 along c, with a root mean square of 5.16. On their own k-mesh, these sums have 0.36 states per eV and atom at the Fermi level.", "The resistivity times λ is 13.6 × 10⁻¹⁶ Ω m² in the ab plane and 15.7 along c, with a harmonic mean of 14.2."]}, "run_times": {"this_property": ["r²SCAN single point with band energies (10 atoms, 256 k-points, bands at 50 k-points): 23 s on 4 vCPUs (Intel Xeon).", "r²SCAN single point with band energies, 6 runs (10 atoms, 256 k-points): from 8 s (bands at 126 k-points) to 55 s (bands at 702 k-points) on 16 vCPUs, summing to 2.6 min.", "BoltzTraP2, band interpolation and Boltzmann transport, 4 runs (10 atoms, 6 bands): from 6 s (126 irreducible k-points) to 11 s (702 irreducible k-points) on 4 vCPUs (AMD EPYC), summing to 33 s.", "Together these used 45 vCPU-minutes."]}}